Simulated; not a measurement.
{"formula": "Cd4BeS5", "space_group": "I-4", "property": "point defect", "of": {"defect": "F on S's site", "site": ["S", "8g", 0.0837, 0.8217, 0.786]}, "method": {"name": "r²SCAN supercell at one k-point, searched from several starting structures in PBEsol, corrected for its size, and set against HSE06's band edges", "program": "VASP 6.6.1, with our DFT code for the band edges and the permittivity, and pydefect 0.10.1 for the correction"}, "notes": ["Charges from +1 to −1 were calculated, in a supercell of 50 atoms whose images lie 10.6 Å apart. There, at one mean-value k-point, away from Γ, VASP relaxed twelve defect structures with PBEsol, and then, with r²SCAN, the best at each charge that the defect held. A relaxation stops, often at its first step in the second functional, once it is predicted to gain under 4 meV more in the first or 8 meV in the second, and that gain is counted. One that runs out of steps may have up to 50 meV left. The size correction (after Kumagai and Oba) uses a static permittivity of 9.1. Of two sites it is on the one that is lowest at a charge of +1, by 0.38 eV in PBEsol. Its other charges were started only there, and on another site its levels may differ.", "The remaining notes are on the crystal's structure and ground state.", "The gap in r²SCAN is typically 20 to 30% too narrow, by our tests."], "caution": "Some of these results are doubtful; see the notes after them.", "structure": {"cell": {"a": 8.922, "c": 5.691}, "sites": [["Cd", "8g", 0.1045, 0.2902, 0.4999], ["Be", "2a", 0, 0, 0], ["S", "2c", 0, 0.5, 0.25], ["S", "8g", 0.0837, 0.8217, 0.786]], "relaxed_in": "r²SCAN", "starting_structure": "a calculated one, made by putting other elements into a structure from the Materials Project or the Crystallography Open Database and relaxing it with the learned potential PET-OMat"}, "values": {"host_band_gap_eV": 2.6, "stable_charges": [1, -1], "further_charges_may_be_stable": true, "transition_levels": [{"charges": "+1/-1", "above_valence_band_eV": 1.93, "below_conduction_band_eV": 0.66}], "formation_energy_with_fermi_level_at_valence_band_top_eV": {"+1": -0.09, "-1": 3.78}, "formation_energy_with_fermi_level_in_mid_gap_eV": 1.21, "growth_for_these_energies": {"favours_the_defect": "most", "chemical_potentials_from_elements_at_0_K_eV": {"F": -4.84, "S": -1.62}, "in_equilibrium_with": ["the phases into which the crystal would decompose, in its place", "elemental Cd", "solid BeS from the Materials Project", "solid CdS from the Materials Project", "solid BeF₂ from the Materials Project"]}}, "ground_state": {"method": "r²SCAN", "program": "our DFT code", "energy_above_hull_meV_per_atom": 25, "magnetic_order": "none"}, "notes_on_the_results": {"notes": ["Aligned by the mean electrostatic potential, HSE06's valence-band top lies 0.39 eV below r²SCAN's, and its conduction-band bottom 0.16 eV above r²SCAN's, whose gap is 2.04 eV with the supercell's settings. Unless it is said below, a deep level stays put while those edges move, so its depth changes by that edge's shift.", "The level (+1/−1) is where those two charges cross, but the charge 0 may be stable between them, since the search for a trapped electron found only one that has at most a quarter of its orbital on any one atom, and whose depth this method can't give. Such a carrier can still be a small polaron that one atom shares with its neighbours. By r²SCAN or r²SCAN+rVV10, with the self-interaction taken out, most that we examined had over two thirds of their orbital on seven atoms. The charge of −1 may not be stable at all, since the state at a charge of 0 may lie lower.", "At a charge of +1, it has 1 Be at 1.50 Å, where S had 1 Be at 2.14 Å and 3 Cd at 2.55 Å (of which 3 Cd are now 2.93 to 3.30 Å away), and lies 0.5 Å off the site. At a charge of −1, it has 1 Be at 1.49 Å and 3 Cd at 2.71 to 2.74 Å, where S had 1 Be at 2.14 Å and 3 Cd at 2.55 Å, and lies 0.9 Å off the site.", "These energies put the crystal 25 meV per atom above its competing phases of other formulas, which is within the functional's error, so it is taken as level with them, which narrows the chemical potentials' range or fixes them.", "These further numbers aren't settled. A state at a charge of 0 isn't counted, since a carrier might trap itself more deeply. If it is counted, then by r²SCAN's own states, at +1, 0 and −1, the metastable (+1/0) lies 0.42 eV below the conduction-band bottom. At a charge of 0 the search for a trapped electron found one that is bound by 0.61 eV, but only 17% of it lies on its leading atom. The distortion that traps the electron costs 1.07 eV, so that its light would peak at 0.92 eV.", "F₂ is taken as no richer than at 1000 K and 1 bar, and all else is at 0 K. With the Fermi level less than 0.09 eV above the valence-band top its energy is below zero, so it would form until it had pushed the Fermi level back.", "Only the nearest neighbours are listed, so longer bonds may be left out. HSE06 often makes so wide a gap too narrow, by a few tenths of an eV or, in the widest, by over 2 eV, so levels may lie further from one edge or both than is given, and one just inside the true gap may be missed. The edges' error also passes into the formation energies of charged states, and of those with a shallow or localised carrier."], "on_the_method": {"known_error": "Twenty donors' levels were 0.15 eV from measured ones on average, but the seven deeper than 0.1 eV were 0.4 off and the worst 1.4; formation energies were 0.5 eV off for Schottky and Frenkel pairs, nearly all in halides, and a like calculation of neutral oxygen vacancies was 0.8 eV off."}}, "run_times": {"this_property": ["Our DFT code, r²SCAN single point (10 atoms, 45 k-points): 7 s on 4 vCPUs (Intel Xeon 6975P-C).", "Our DFT code, HSE06 single point (10 atoms, 45 k-points): 35 s on 16 vCPUs (AMD EPYC).", "Our DFT code, r²SCAN single point with band energies (10 atoms, 5×5×5 k-mesh, bands at 4 k-points): 13 s on 4 vCPUs (AMD EPYC).", "Our DFT code, r²SCAN DFPT Γ-point phonons, permittivity and Born charges with their ground state (10 atoms, 81 k-points, further k-points of its own for the field's response): 49 s on 16 vCPUs (AMD EPYC).", "pydefect, finite-size charge corrections, 15 runs: 2 to 4 s each on 4 vCPUs (AMD EPYC), summing to 45 s.", "Its runs, timed or not, include those on the perfect crystal, and any on an element, but not those behind its hull of competing phases."]}}